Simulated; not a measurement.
{"formula": "Yb2Ga", "space_group": "Pnma", "property": "plasma frequency and Fermi velocity", "method": {"name": "r²SCAN", "program": "The DFT code and BoltzTraP2 26.3.1", "known_error": "In our tests on 28 metals, its plasma frequencies missed the measured ones by 13% in the median and were mostly too high, most of all in the magnets Fe and FeSn, at 1.7 and 2.6 times the measured."}, "notes": ["BoltzTraP2 interpolated the bands from 770 irreducible k-points. The sums over the Fermi surface are at 300 K, without spin–orbit coupling. The plasma frequency is Drude's, unscreened. All electrons are taken to have one mean free path λ, which isn't calculated. Correlations that make electrons heavier are left out.", "The remaining notes are on the crystal's structure and ground state.", "r²SCAN binds trivalent Yb too weakly, by about 0.6 eV for each Yb atom beyond its usual error, and divalent YbCl₂ by 0.4, in our tests against measurement. It also puts Yb's filled 4f levels too high, which narrows the gap of a compound of divalent Yb or closes it."], "caution": "The crystal's structure or ground state is in some doubt; see the notes after the results.", "values": {"plasma_frequency_eV": 1.56, "rms_fermi_velocity_1e5_m_per_s": 1.23, "resistivity_times_mean_free_path_1e-16_ohm_m2": 28.1, "lowest_plasma_frequency_eV": 1.3, "highest_plasma_frequency_eV": 1.87, "resistivity_times_mean_free_path_along_best_axis_1e-16_ohm_m2": 20.6, "resistivity_times_mean_free_path_along_worst_axis_1e-16_ohm_m2": 36.4}, "structure": {"cell": {"a": 6.876, "b": 4.927, "c": 9.181}, "sites": [["Yb", "4c", 0.026, 0.25, 0.195], ["Yb", "4c", 0.1683, 0.25, 0.5716], ["Ga", "4c", 0.231, 0.25, 0.8935]], "relaxed_in": "r²SCAN", "starting_structure": "a calculated one from the Materials Project"}, "ground_state": {"method": "r²SCAN", "program": "dft", "energy_above_hull_meV_per_atom": 0, "magnetic_order": "none"}, "notes_on_the_results": {"notes": ["The plasma frequency is 1.87 eV along b, 1.45 along c and 1.30 along a, with a root mean square of 1.56. On their own k-mesh, these sums have 1.59 states per eV and atom at the Fermi level.", "The resistivity times λ is 20.6 × 10⁻¹⁶ Ω m² along b, 32.5 along c and 36.4 along a, with a harmonic mean of 28.1.", "The remaining notes are on the crystal's structure and ground state.", "Spin–orbit coupling takes the ground state's density of states at the Fermi level from 1.62 to 3.55 per eV per atom. So large a change may come from a sharp peak, and is then unreliable."]}, "run_times": {"this_property": ["r²SCAN single point with band energies, 8 runs (12 atoms, 144 k-points): from 13 s (bands at 54 k-points) to 32 s (bands at 320 k-points) on 16 vCPUs (AMD EPYC), summing to 3.5 min.", "BoltzTraP2, band interpolation and Boltzmann transport, 4 runs (12 atoms, 58 bands): from 6 s (54 irreducible k-points) to 14 s (770 irreducible k-points) on 4 vCPUs (Intel Xeon), summing to 37 s.", "Together these used 58 vCPU-minutes."]}}